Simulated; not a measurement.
{"formula": "Zr4InAlN2", "space_group": "P-6m2", "property": "plasma frequency and Fermi velocity", "method": {"name": "r²SCAN", "program": "The DFT code and BoltzTraP2 26.3.1", "known_error": "In our tests on 28 metals, its plasma frequencies missed the measured ones by 13% in the median and were mostly too high, most of all in the magnets Fe and FeSn, at 1.7 and 2.6 times the measured."}, "notes": ["BoltzTraP2 interpolated the bands from 2030 irreducible k-points. The sums over the Fermi surface are at 300 K, without spin–orbit coupling. The plasma frequency is Drude's, unscreened. All electrons are taken to have one mean free path λ, which isn't calculated. Correlations that make electrons heavier are left out."], "structure": {"cell": {"a": 3.27, "c": 14.639}, "sites": [["Zr", "2g", 0, 0, 0.3424], ["Zr", "2h", "1/3", "2/3", 0.1698], ["In", "1a", 0, 0, 0], ["Al", "1d", "1/3", "2/3", 0.5], ["N", "2i", "2/3", "1/3", 0.2553]], "relaxed_in": "r²SCAN", "starting_structure": "a calculated one from the Open Quantum Materials Database"}, "values": {"plasma_frequency_eV": 3.62, "rms_fermi_velocity_1e5_m_per_s": 4.92, "resistivity_times_mean_free_path_1e-16_ohm_m2": 19.7, "lowest_plasma_frequency_eV": 2.6, "highest_plasma_frequency_eV": 4.03, "resistivity_times_mean_free_path_along_best_axis_1e-16_ohm_m2": 16.5, "resistivity_times_mean_free_path_along_worst_axis_1e-16_ohm_m2": 31.9}, "ground_state": {"method": "r²SCAN", "program": "dft", "energy_above_hull_meV_per_atom": 31, "magnetic_order": "none"}, "notes_on_the_results": {"notes": ["The plasma frequency is 4.03 eV in the ab plane and 2.60 along c, with a root mean square of 3.62. On their own k-mesh, these sums have 0.35 states per eV and atom at the Fermi level.", "The resistivity times λ is 16.5 × 10⁻¹⁶ Ω m² in the ab plane and 31.9 along c, with a harmonic mean of 19.7."]}, "run_times": {"this_property": ["r²SCAN single point with band energies, 2 runs (8 atoms, 432 k-points): 17 s (bands at 72 k-points) and 22 s (bands at 132 k-points) on 4 vCPUs (AMD EPYC).", "r²SCAN single point with band energies, 7 runs (8 atoms, 432 k-points): from 12 s (bands at 320 k-points) to 31 s (bands at 2,030 k-points) on 16 vCPUs (AMD EPYC), summing to 2.0 min.", "BoltzTraP2, band interpolation and Boltzmann transport, 5 runs (8 atoms, 6 bands): from 5 s (72 irreducible k-points) to 40 s (2,030 irreducible k-points) on 4 vCPUs (AMD EPYC), summing to 64 s.", "Together these used 38 vCPU-minutes."]}}